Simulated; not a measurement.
{"formula": "MgNiO2", "space_group": "I4_1/amd", "property": "phonon spectrum", "method": {"name": "harmonic phonons by finite displacements in r²SCAN+U", "program": "The DFT code for the forces and phonopy 4.13 for the interpolation, with our own scripts for the force constants and sums", "known_error": "In our tests of r²SCAN on magnetic insulators, mostly with a U, the highest optical frequency at Γ, without any longitudinal shift, was typically 1% from the measured one and at worst 35% (17 crystals), and the entropy, which lacks the spins' part, up to 22% too low (4)."}, "notes": ["The force constants are from frozen waves at 6 distinct wavevectors, on a superlattice that is at least 8 Å across.", "Its magnetic state has less symmetry than its space group, as has any distortion that comes with it, which can split modes, and where it makes two kinds of one named point, the softer is listed.", "The LO–TO splitting is from Born charges and ε∞ found by perturbation theory with PBEsol+U, on the crystal as relaxed in PBEsol+U, with a U of 6.2 eV on Ni, so the longitudinal modes and the highest frequency are less sure than the rest.", "The optical frequencies at Γ are without the shift of the longitudinal modes.", "On a superlattice under 10 Å across the displacements may be off by 5% or more, since it has few of the long waves on which they rest.", "The sums over the modes are given whether or not the crystal survives to each temperature, and leave out anharmonicity, thermal expansion and the spins' part.", "An instability between the calculated wavevectors could be missed, as could a weak one to a uniform strain.", "The Debye temperature is that of a Debye spectrum with the same mean frequency, and can lie far from the usual one, which rests on the sound waves.", "The dispersion's lines are in the reciprocal axes of the conventional cell, and run from Γ up to the wave that doubles the primitive cell. A point with * is interpolated, which is least sure for the lowest branches, and can make a real mode imaginary. At ζ = 0 the longitudinal modes have their shift for that direction. On a superlattice under 10 Å across, a low mode with * can be off by half or more, as one was in our test of HfVGe. The moments make some equivalent directions unlike. Each line is only one of those, and its indices don't say which.", "Wavevectors q are in the reciprocal axes of the conventional cell.", "The remaining notes are on the crystal's structure and ground state.", "In our tests on oxides of divalent Mn or Ni, the gap in r²SCAN with a U was mostly too narrow, by up to 1.8 eV.", "r²SCAN+U can choose the wrong magnetic order, or give one to a crystal that really has none."], "values": {"has_imaginary_modes": false, "highest_frequency_cm-1": 646, "optical_frequencies_at_gamma_cm-1": [206, 206, 251, 287, 295, 295, 327, 327, 394, 407, 408, 410, 444, 444, 456, 461, 482, 482, 487, 487, 520], "highest_longitudinal_frequency_at_gamma_cm-1": 646, "frequencies_at_zone_boundary_cm-1": {"q = (0, 0, 1)": [156, 156, 166, 166, 206, 206, 239, 239, 318, 318, 350, 350, 419, 419, 427, 427, 452, 452, 454, 454, 519, 519, 573, 573], "q = (1/2, 0, 1/2)": [174, 177, 200, 206, 224, 244, 264, 304, 312, 334, 363, 385, 394, 405, 408, 420, 422, 431, 465, 482, 508, 523, 557, 596], "q = (1/2, 1/2, 0)": [206, 206, 225, 225, 227, 229, 281, 281, 360, 361, 365, 366, 371, 371, 373, 374, 449, 449, 450, 451, 545, 546, 570, 570]}, "dispersion_cm-1": {"(ζ, 0, 0)": {"ζ = 0": [0, 0, 0, 206, 206, 251, 287, 295, 295, 327, 327, 394, 407, 410, 444, 444, 456, 461, 482, 482, 487, 487, 520, 629], "ζ = 1/4*": [89, 90, 153, 220, 226, 238, 273, 286, 312, 327, 362, 394, 410, 412, 418, 421, 447, 457, 471, 481, 508, 513, 515, 614], "ζ = 1/2*": [158, 160, 212, 223, 224, 255, 259, 283, 316, 333, 369, 374, 375, 398, 420, 439, 441, 450, 454, 483, 488, 541, 558, 579], "ζ = 3/4*": [174, 181, 188, 190, 203, 226, 236, 265, 324, 333, 345, 368, 388, 405, 422, 430, 448, 449, 452, 461, 509, 520, 579, 582], "ζ = 1": [156, 156, 166, 166, 206, 206, 239, 239, 318, 318, 350, 350, 419, 419, 427, 427, 452, 452, 454, 454, 519, 519, 573, 573]}, "(ζ, ζ, 0)": {"ζ = 0": [0, 0, 0, 206, 206, 251, 287, 295, 295, 327, 327, 394, 408, 409, 444, 444, 456, 461, 482, 482, 487, 487, 520, 629], "ζ = 1/8*": [66, 69, 111, 210, 222, 242, 273, 292, 306, 329, 353, 389, 411, 414, 427, 434, 438, 465, 469, 474, 507, 508, 514, 624], "ζ = 1/4*": [130, 133, 199, 219, 228, 240, 262, 292, 314, 346, 378, 391, 400, 401, 418, 419, 424, 438, 442, 488, 497, 537, 537, 610], "ζ = 3/8*": [184, 185, 222, 224, 227, 234, 264, 304, 329, 361, 369, 373, 384, 385, 386, 399, 427, 441, 444, 474, 515, 555, 559, 587], "ζ = 1/2": [206, 206, 225, 225, 227, 229, 281, 281, 360, 361, 365, 366, 371, 371, 373, 374, 449, 449, 450, 451, 545, 546, 570, 570]}, "(0, 0, ζ)": {"ζ = 0": [0, 0, 0, 206, 206, 251, 288, 295, 295, 327, 327, 394, 408, 408, 444, 444, 456, 461, 482, 482, 487, 487, 520, 646], "ζ = 1/4*": [50, 50, 81, 202, 202, 246, 282, 285, 285, 333, 333, 392, 409, 409, 440, 441, 454, 460, 474, 474, 497, 497, 522, 640], "ζ = 1/2*": [95, 95, 153, 193, 193, 234, 266, 266, 270, 342, 342, 382, 412, 412, 434, 434, 452, 457, 465, 465, 508, 508, 530, 625], "ζ = 3/4*": [133, 133, 179, 179, 196, 217, 248, 248, 278, 348, 348, 357, 416, 416, 429, 429, 451, 454, 457, 457, 516, 516, 547, 601], "ζ = 1": [156, 156, 166, 166, 206, 206, 239, 239, 318, 318, 350, 350, 419, 419, 427, 427, 452, 452, 454, 454, 519, 519, 573, 573]}}, "density_of_states": {"bin_width_cm-1": 40, "percent_of_modes": [0, 0, 1, 2, 6, 14, 7, 5, 6, 14, 18, 9, 5, 7, 4, 2, 0]}, "mean_frequency_cm-1": 364, "mean_frequency_by_element_cm-1": {"Mg": 344, "Ni": 234, "O": 440}, "debye_temperature_of_the_mean_frequency_K": 699, "widest_gap_cm-1": 0, "zero_point_energy_meV_per_atom": 67.7, "vibrational_free_energy_meV_per_atom": {"50 K": 68, "100 K": 67, "200 K": 61, "298 K": 49, "600 K": -27, "1000 K": -182}, "vibrational_entropy_J_per_K_mol_atoms": {"50 K": 0.3, "100 K": 2.2, "200 K": 9.1, "298 K": 15.9, "600 K": 30.9, "1000 K": 43.1}, "isochoric_heat_capacity_J_per_K_mol_atoms": {"50 K": 1.0, "100 K": 5.5, "200 K": 14.6, "298 K": 19.2, "600 K": 23.3, "1000 K": 24.3}, "isochoric_specific_heat_at_298_K_J_per_g_K": 0.666, "mean_on_site_force_constant_N_per_m": {"Mg": 183, "Ni": 211, "O": 191}, "rms_displacement_along_one_axis_at_298_K_Å": {"Mg": 0.064, "Ni": 0.058, "O": 0.064}, "rms_displacement_along_one_axis_at_0_K_Å": {"Mg": 0.047, "Ni": 0.037, "O": 0.051}, "rms_displacement_by_axis_at_298_K_Å": {"Mg": {"c": 0.064, "perpendicular to c": 0.065}, "Ni": {"c": 0.059, "perpendicular to c": 0.058}, "O": {"c": 0.065, "perpendicular to c": 0.064}}}, "structure": {"origin_choice": 2, "cell": {"a": 4.191, "c": 8.371}, "sites": [["Mg", "4a", 0, 0.75, 0.125], ["Ni", "4b", 0, 0.25, 0.375], ["O", "8e", 0, 0.25, 0.1244]], "relaxed_in": "r²SCAN+U (U = 2.4 eV on Ni)", "starting_structure": "a calculated one from the Alexandria database"}, "ground_state": {"method": "r²SCAN+U", "program": "dft", "energy_above_hull_meV_per_atom": 0, "magnetic_order": "antiferromagnetic"}, "notes_on_the_results": {"notes": ["The zone's boundary is listed only where a wave doubles the cell. The softest mode there has 76% of its kinetic energy on Ni and 16% on O, and moves the atoms mostly perpendicular to c. Ni moves furthest.", "The spectrum has no gap wider than 6 cm⁻¹.", "The forces are those of its calculated antiferromagnetic order at 0 K."]}, "run_times": {"this_property": ["r²SCAN+U single point, 22 runs (16 atoms, 64 k-points, spin-polarised): 19 to 36 s each on 4 vCPUs (AMD EPYC), summing to 9.6 min.", "r²SCAN+U single point, 38 runs (32 atoms, 32 k-points, spin-polarised): 12 to 24 s each on 16 vCPUs (AMD EPYC), summing to 11 min.", "PBEsol+U single point (16 atoms, 60 k-points, spin-polarised): 12 s on 4 vCPUs (AMD EPYC).", "PBEsol+U single point (16 atoms, 280 k-points, spin-polarised): 14 s on 16 vCPUs (AMD EPYC).", "PBEsol+U relaxation (16 atoms, 60 k-points, spin-polarised, 4 steps): 10 s on 16 vCPUs (AMD EPYC).", "PBEsol+U single point with band energies, 3 runs (16 atoms, 280 k-points, spin-polarised): from 9 s (bands at 10 k-points) to 17 s (bands at 122 k-points) on 16 vCPUs (AMD EPYC), summing to 42 s.", "PBEsol+U DFPT permittivity and Born charges with their ground state (16 atoms, 60 k-points, 960-point k-mesh for the field's response in a reduced basis, spin-polarised): 5.3 min on 32 vCPUs (AMD EPYC).", "phonopy, phonon spectrum and thermal properties from given force constants (8 atoms): 4 s on 4 vCPUs (AMD EPYC).", "phonopy, phonon density of states from given force constants (8 atoms): 3 s on 4 vCPUs (AMD EPYC).", "phonopy, phonon dispersion from given force constants (8 atoms): 2 s on 4 vCPUs (AMD EPYC).", "Together these used 6.6 vCPU-hours."]}}